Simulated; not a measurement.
{"formula": "C11H16ClNO2", "space_group": "P-1", "property": "relaxed structure and formation energy", "method": {"name": "r²SCAN+rVV10", "program": "dft", "known_error": "On molecular and organic crystals with hydrogen in our tests, none with a Hubbard U, it put 14 formation energies 0.1 eV per atom below their measured enthalpies, and made volumes 5% too small, on average. Its competing phases and elements may have used any of our builds. Put on one zero, their energies agreed within 0.13 meV per atom in nine of ten, but about one magnetic run in fifty ended in another state."}, "notes": ["The hull is built from a list of measured and predicted phases of these elements, in the same method. Most of those were relaxed by a learned potential and then loosely by DFT, which in a few left the potential's cell as it was.", "The formation energy leaves out zero-point energy, which matters with so much hydrogen.", "The cohesive energy is relative to free atoms, and not to free molecules.", "An organic compound can lie far above the hull and still keep, since its bonds change only over high barriers.", "The groups are judged by their atoms' distances, and leave out bonds to metals.", "A label such as C1 counts that element's sites, in the structure's order.", "The formation energy is relative to graphite, H₂ molecules, O₂ molecules, N₂ molecules and Cl₂ molecules.", "Our list of phases has no other structure of this formula, so none was compared.", "In a crystal of molecules, the gap in r²SCAN+rVV10 was typically 35 to 45% narrower than by G₀W₀ in our tests."], "caution": "Some of these results are doubtful; see the notes after them.", "structure": {"cell": {"a": 7.047, "b": 9.09, "c": 9.258, "alpha": 77.06, "beta": 82.02, "gamma": 72.28}, "sites": [["C", "2i", 0.0342, 0.2231, 0.0663], ["C", "2i", 0.0384, 0.1775, 0.233], ["C", "2i", 0.0357, 0.6839, 0.6876], ["C", "2i", 0.3143, 0.8308, 0.4966], ["C", "2i", 0.3146, 0.4666, 0.779], ["C", "2i", 0.3473, 0.5433, 0.297], ["C", "2i", 0.3856, 0.6782, 0.6001], ["C", "2i", 0.4123, 0.3992, 0.3911], ["C", "2i", 0.426, 0.7708, 0.1081], ["C", "2i", 0.475, 0.7558, 0.9449], ["C", "2i", 0.4857, 0.6142, 0.2105], ["H", "2i", 0.0344, 0.4079, 0.2584], ["H", "2i", -0.002, 0.7216, 0.572], ["H", "2i", 0.0435, 0.9108, 0.7282], ["H", "2i", 0.1314, 0.1369, 0.8896], ["H", "2i", 0.1927, 0.1158, 0.2593], ["H", "2i", 0.191, 0.8331, 0.4355], ["H", "2i", 0.1889, 0.6042, 0.2919], ["H", "2i", 0.1963, 0.4221, 0.8428], ["H", "2i", 0.2632, 0.9295, 0.5558], ["H", "2i", 0.2663, 0.8245, 0.1286], ["H", "2i", 0.3082, 0.3438, 0.4636], ["H", "2i", 0.3658, 0.3, 0.0773], ["H", "2i", 0.3938, 0.6821, 0.9178], ["H", "2i", 0.4393, 0.8499, 0.4184], ["H", "2i", 0.4337, 0.8714, 0.872], ["H", "2i", 0.504, 0.8484, 0.1334], ["O", "2i", 0.0549, 0.6475, -0.0005], ["O", "2i", 0.1391, 0.1054, 1.0007], ["N", "2i", 0.2536, 0.6083, 0.6887], ["Cl", "2i", 0.1527, 0.1762, 0.6732]], "relaxed_in": "r²SCAN+rVV10", "before_relaxation": {"source": "a measured one from the Crystallography Open Database", "space_group": "P-1", "cell": {"a": 7.501, "b": 9.051, "c": 9.345, "alpha": 75.25, "beta": 80.99, "gamma": 72.05}, "sites": [["C", "2i", 0.0115, 0.2377, 0.0649], ["C", "2i", 0.0172, 0.1882, 0.231], ["C", "2i", 0.0602, 0.677, 0.688], ["C", "2i", 0.3213, 0.8374, 0.4988], ["C", "2i", 0.328, 0.4607, 0.7796], ["C", "2i", 0.3566, 0.542, 0.2951], ["C", "2i", 0.3909, 0.6802, 0.6022], ["C", "2i", 0.4195, 0.3956, 0.3886], ["C", "2i", 0.4262, 0.7782, 0.1062], ["C", "2i", 0.4713, 0.7697, 0.9438], ["C", "2i", 0.4848, 0.6178, 0.209], ["H", "2i", 0.0014, 0.4055, 0.2671], ["H", "2i", 0.0291, 0.7166, 0.5857], ["H", "2i", 0.0537, 0.889, 0.7308], ["H", "2i", 0.108, 0.153, 0.899], ["H", "2i", 0.1466, 0.1356, 0.2534], ["H", "2i", 0.2232, 0.8338, 0.4461], ["H", "2i", 0.2282, 0.59, 0.2897], ["H", "2i", 0.2393, 0.4123, 0.8361], ["H", "2i", 0.2729, 0.919, 0.5547], ["H", "2i", 0.292, 0.8242, 0.1246], ["H", "2i", 0.3323, 0.3465, 0.4468], ["H", "2i", 0.3958, 0.2748, 0.0753], ["H", "2i", 0.4054, 0.7038, 0.9214], ["H", "2i", 0.423, 0.8604, 0.4293], ["H", "2i", 0.4327, 0.8749, 0.8825], ["H", "2i", 0.4899, 0.8477, 0.1273], ["O", "2i", 0.0772, 0.6354, 0.0003], ["O", "2i", 0.1172, 0.1243, 0.9999], ["N", "2i", 0.2674, 0.6053, 0.6894], ["Cl", "2i", 0.1327, 0.1923, 0.6702]]}}, "values": {"formation_energy_eV_per_atom": -0.29, "energy_above_hull_meV_per_atom": 136, "cohesive_energy_eV_per_atom": 4.61, "band_gap_eV": 3.52, "gap_is_direct": true, "least_direct_gap_eV": 3.52, "density_g_per_cm3": 1.39, "volume_Å3_per_atom": 8.85, "magnetic_order": "none", "covalent_groups_of_non_metals_per_formula_unit": {"C11H16NO2": 1}, "dimensions_of_bonding": 0, "is_polar": false, "nearest_neighbours_Å": {"H–O": 1.01, "C–H": 1.08, "C–O": 1.22, "C–N": 1.35, "C–C": 1.38, "H–Cl": 1.95}, "neighbours": {"C1": "2 O at 1.22 and 1.32 Å (124° apart) and 1 C at 1.51 Å", "C2 and C9": "2 H at 1.09 to 1.10 Å (105 to 107° apart) and 2 C at 1.50 to 1.53 Å (C–C–C 112 to 114°)", "C3": "2 H at 1.09 Å (109° apart), 1 N at 1.48 Å and 1 C at 1.52 Å (N–C–C 114°)", "C4 and C10": "3 H at 1.09 to 1.10 Å and 1 C at 1.49 to 1.53 Å", "C5": "1 H at 1.08 Å, 1 N at 1.35 Å and 1 C at 1.38 Å (N–C–C 122°)", "C6 and C8": "1 H at 1.09 Å and 2 C at 1.39 Å (C–C–C 120 to 121°)", "C7": "1 N at 1.36 Å and 2 C at 1.39 and 1.49 Å", "C11": "3 C (1 at 1.38, 1 at 1.39 and 1 at 1.50 Å)", "H1, H2, H3, H5, H6, H7, H8, H9, H10, H11, H12, H13, H14, H15 and H16": "1 C at 1.08 to 1.10 Å", "H4": "1 O at 1.01 Å, facing 1 Cl at 1.95 Å (O–H···Cl 172°)", "O1": "1 C at 1.22 Å", "O2": "1 H at 1.01 Å and 1 C at 1.32 Å", "N": "3 C (1 at 1.35, 1 at 1.36 and 1 at 1.48 Å)", "Cl": "1 H at 1.95 Å"}, "lowest_mixture_of_other_formulas": [{"formula": "CH4", "space_group": "I-43m", "share_of_atoms": 0.323, "formation_energy_eV_per_atom": -0.258, "structure_is_from": "the Materials Project"}, {"formula": "C", "share_of_atoms": 0.29}, {"formula": "H2O", "space_group": "R-3", "share_of_atoms": 0.194, "formation_energy_eV_per_atom": -1.067, "structure_is_from": "the Materials Project"}, {"formula": "NH4Cl", "space_group": "P-43m", "share_of_atoms": 0.194, "formation_energy_eV_per_atom": -0.706, "structure_is_from": "the Materials Project"}], "energy_above_that_mixture_meV_per_atom": 136}, "measured": ["Measured at an unlisted temperature: a = 7.501 Å, b = 9.051 Å, c = 9.345 Å, α = 75.25°, β = 80.99° and γ = 72.05° (Sabari et al., Acta Crystallographica E, 2012; COD 2236117). The relaxed volume is 5.6% smaller. In the measured cell, the relaxed fractional coordinates put every atom but H within 0.20 Å of its measured place, and every H within 0.35 Å. A measured place of H is often rough, above all where it was found with X-rays, which hardly see H and put it too near the atom that it is bonded to."], "notes_on_the_results": {"notes": ["DFT reaches this structure both by itself and after a learned potential has taken the relaxation's first steps. No distortion of lower symmetry was looked for, except any that an order of spins or orbitals brings, so the crystal may be unstable against one.", "Its volume ends 6% smaller and its cell's a ends 6% shorter than in the measured structure from which it began. The calculation leaves out thermal and zero-point expansion.", "The strongest bonds, judged by their lengths, form separate C₁₁H₁₆O₂N groups and single Cl atoms, and the shortest contact between those is H–Cl at 1.95 Å. Between atoms other than H it is O–Cl at 2.95 Å.", "No moments survive from a start with parallel spins.", "The band gap is direct, at the zone-boundary point k = (0, 0, 0.5). The conduction bands are as low at the zone-boundary point k = (0.5, 0, 0.5), to within 0.01 eV. Here k is in the reciprocal axes of the conventional cell."]}, "run_times": {"relaxation_and_ground_state": ["The learned potential PET-MAD, first guess at the structure, which DFT may not use (62 atoms): 39 s on 4 vCPUs (Intel Xeon).", "r²SCAN+rVV10 single point, 2 runs (62 atoms, 18 k-points, spin-polarised): 17 to 21 s each on 16 vCPUs (Intel Xeon).", "r²SCAN+rVV10 relaxation, 4 runs (62 atoms): from 23 s (12 k-points, 9 steps) to 72 s (18 k-points, 14 steps) on 16 vCPUs (Intel Xeon), summing to 2.7 min.", "r²SCAN+rVV10 single point with band energies, 2 runs (62 atoms, 18 k-points): 21 s (bands at 23 k-points) and 60 s (bands at 53 k-points) on 16 vCPUs (Intel Xeon).", "Together these used 78 vCPU-minutes."]}}